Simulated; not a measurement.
{"formula": "CaPtRhO6", "space_group": "P-31c", "property": "relaxed structure and formation energy", "method": {"name": "r²SCAN", "program": "our DFT code", "known_error": "On oxides and halides in our tests, it missed measured formation enthalpies by 0.07 eV per atom and volumes by 1% on average. Its competing phases and elements may have used any of our builds. Put on one zero, their energies agreed within 0.13 meV per atom in nine of ten, but about one magnetic run in fifty ended in another state."}, "notes": ["A learned potential took the relaxation's first steps, and DFT finished it. No distortion of lower symmetry was looked for, except any that an order of spins or orbitals brings, so the crystal may be unstable against one.", "The values with spin–orbit coupling rest on a further run, with no atom moved and the spins started along c. All the others leave it out. In our tests on six compounds, our DFT code and VASP differed by 0.01 eV per atom on average in the coupling's effect on the formation energy.", "The hull is built from a list of measured and predicted phases of these elements, in the same method. Most of those were relaxed by a learned potential and then loosely by DFT, which in a few left the potential's cell as it was.", "In our tests the cohesive energies of 22 transition metals missed by 0.4 eV per atom on average, and a compound carries its elements' errors in proportion.", "The formation energy is relative to fcc Ca, fcc Pt, fcc Rh and O₂ molecules.", "Our list of phases has no other structure of this formula, so none was compared.", "Without a U, r²SCAN can turn an insulating oxide or halide with moments into a metal.", "The magnetic orders were compared without spin–orbit coupling, which is strong on Rh, and can change which is lowest.", "r²SCAN can give a metal moments that are too large, or that the real one lacks, and can choose the wrong order."], "caution": "Some of these results are doubtful; see the notes after them.", "structure": {"cell": {"a": 5.18, "c": 9.889}, "sites": [["Ca", "2b", 0, 0, 0], ["Pt", "2c", "1/3", "2/3", 0.25], ["Rh", "2d", "2/3", "1/3", 0.25], ["O", "12i", 0.004, 0.368, 0.6428]], "relaxed_in": "r²SCAN", "before_relaxation": {"source": "a calculated one from the Alexandria database", "space_group": "P-31c", "cell": {"a": 5.261, "c": 9.984}, "sites": [["Ca", "2b", 0, 0, 0], ["Pt", "2c", "1/3", "2/3", 0.25], ["Rh", "2d", "2/3", "1/3", 0.25], ["O", "12i", 0.0027, 0.3677, 0.6421]]}}, "values": {"formation_energy_eV_per_atom": -1.238, "energy_above_hull_meV_per_atom": 80, "cohesive_energy_eV_per_atom": 4.6, "band_gap_eV": 0.0, "states_at_fermi_level_per_eV_per_atom": 0.12, "unenhanced_sommerfeld_coefficient_mJ_per_K2_per_mol_of_atoms": 0.29, "density_g_per_cm3": 6.27, "volume_Å3_per_atom": 12.77, "magnetic_order": "ferromagnetic", "kind_of_order_is_decided_in_this_method": false, "net_moment_μB_per_formula_unit": 3.0, "formation_energy_with_spin_orbit_eV_per_atom": -1.254, "band_gap_with_spin_orbit_eV": 0.0, "states_at_fermi_level_with_spin_orbit_per_eV_per_atom": 0.13, "dimensions_of_bonding": 3, "is_polar": false, "nearest_neighbours_Å": {"Rh–O": 1.95, "Pt–O": 1.97, "Ca–O": 2.36}, "neighbours": {"Ca": "6 O at 2.36 Å [CaO₆ octahedron]", "Pt": "6 O at 1.97 Å [PtO₆ octahedron, angles 80 to 94°]", "Rh": "6 O at 1.95 Å [RhO₆ octahedron, angles 81 to 93°]", "O": "1 Rh at 1.95 Å, 1 Pt at 1.97 Å (Rh–O–Pt 99°) and 1 Ca at 2.36 Å"}, "shortest_distances_of_other_pairs_Å": {"Pt–Rh": 2.99, "Ca–Pt": 3.88, "Ca–Rh": 3.88}, "lowest_mixture_of_other_formulas": [{"formula": "CaPtO3", "space_group": "Cmcm", "share_of_atoms": 0.556, "formation_energy_eV_per_atom": -1.793, "structure_is_from": "the Materials Project"}, {"formula": "RhO2", "space_group": "P4_2/mnm", "share_of_atoms": 0.333, "formation_energy_eV_per_atom": -0.956, "structure_is_from": "the Materials Project"}, {"formula": "O2", "space_group": "C2/m", "share_of_atoms": 0.111, "formation_energy_eV_per_atom": -0.028, "structure_is_from": "the Materials Project"}], "energy_above_that_mixture_meV_per_atom": 80}, "notes_on_the_results": {"notes": ["The states at the Fermi level are averaged over about 0.1 eV. Its bands overlap so little that this average may be what gives it most of them, so they and the Sommerfeld coefficient are only rough.", "Through its 6 O, Ca shares corners with 6 Pt and 6 Rh. Through its 6 O, Pt shares edges with 3 Rh, and corners with 6 Ca. Through its 6 O, Rh shares edges with 3 Pt, and corners with 6 Ca.", "The magnetic order is undecided, since the lowest states are too close to rank with confidence.", "The gap depends on the order: in r²SCAN and on the same k-points, another state, with opposed spins and no net moment, has a gap of 0.22 eV.", "The Rh ions lie on a symmetry axis and, by a rough count from the net moment, may have their d level partly filled, and no run started from a Jahn–Teller distortion that alternates from ion to ion. So r²SCAN could have missed a gap that needs such a distortion, or an order of the orbitals or charges.", "It has no gap, as the valence and conduction bands overlap, by at least 0.18 eV.", "With spin–orbit coupling it has no gap, as the valence and conduction bands, of both spins together, overlap by at least 0.19 eV. Without it there is none, as they overlap by at least 0.18 eV. The two overlaps come from different k-points, so a change in them needn't all be the coupling's."]}, "run_times": {"relaxation_and_ground_state": ["The learned potential PET-MAD, first guess at the structure, which DFT may not use (18 atoms): 17 s on 4 vCPUs (AMD EPYC).", "Our DFT code, r²SCAN single point, 8 runs (18 atoms): from 8 s (150 k-points, light settings) to 35 s (150 k-points, spin-polarised, light settings) on 4 vCPUs, summing to 2.5 min.", "Our DFT code, r²SCAN single point, 12 runs (spin-polarised): from 10 s (18 atoms, 192 k-points, light settings) to 62 s (36 atoms, 250 k-points) on 16 vCPUs (AMD EPYC), summing to 4.9 min.", "Our DFT code, r²SCAN relaxation, 2 runs (spin-polarised): 14 s (18 atoms, 196 k-points, 5 steps) and 38 s (36 atoms, 54 k-points, 6 steps) on 16 vCPUs (AMD EPYC).", "Our DFT code, r²SCAN single point with band energies, 5 runs (18 atoms, 500 k-points, spin-polarised): from 13 s (bands at 18 k-points) to 33 s (bands at 441 k-points) on 16 vCPUs (AMD EPYC), summing to 1.8 min.", "Our DFT code, r²SCAN single point with density of states (18 atoms, 108 k-points, 864-point k-mesh for the density of states, spin-polarised): 21 s on 16 vCPUs (AMD EPYC).", "Our DFT code, r²SCAN+SOC single point with density of states (18 atoms, 108 k-points, 864-point k-mesh for the density of states): 51 s on 16 vCPUs (AMD EPYC).", "Our DFT code, r²SCAN+SOC single point with band energies (18 atoms, 108 k-points, bands at 17 k-points): 24 s on 16 vCPUs (AMD EPYC).", "Together these used 2.6 vCPU-hours."]}}